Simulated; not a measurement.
{"material": "amorphous Ba₀.₇Zr₀.₃O₁.₃ on GaN", "family": "amorphous insulators on GaN and silicon carbide", "design": {"channel": "GaN", "host": "Ba", "guest": "Zr", "share": 0.3, "nitrogen": 0}, "what": "one periodic stack of amorphous Ba₀.₇Zr₀.₃O₁.₃ and GaN(0001), with two interfaces", "formula": "Ba30Ga120Zr13H18N120O65", "method": "Quenched from the melt with the learned potential PET-MAD, and partly relaxed in r²SCAN with the channel's inner planes held. The barriers use this stack's line-up, HSE06 edges for the channel, and dielectric-dependent PBE0 edges for the vibrating glass. The channel is two mirrored halves, whose backs are capped with hydrogen and face each other across a gap.", "check_against_measurements": {"summary": "Barriers for holes were compared with 18 photoemission values from three groups, mostly of simple oxides on GaN. A change of insulator within one group's values was 0.63 eV off, against 1.03 eV for predicting no change, but among the metal oxides alone it was hardly better than predicting no change. Barriers for electrons failed the same check (1.6 eV off, no better than no change), and oxynitrides, the interface's own dipole and the other properties are unchecked.", "properties": {"barrier for holes": {"bar": "missed, with an error in a change of 0.63 eV, where 0.5 was allowed and predicting no change gives 1.03", "least_change_taken_as_resolved": "0.65 eV"}}, "failed": {"barrier for electrons": "an error in a change of 1.63 eV, against a bar of 0.50 and 1.60 for predicting no change"}}, "known_limit": "Against 12 measured cases on GaN and SiC, ten of this method's conduction edges were within about 0.8 eV, as often high as low. MgO's was about 3 eV too low, and that of an oxide of Al and Ti 1.5 eV too high. So a change in the barrier for electrons between insulators was no better than predicting none.", "caveats": ["By our own rule, a cell is partly crystallised if its cations' strongest Bragg peak is over half a perfect crystal's. Glassy ones have 0.15 to 0.4 of it, and some lie between.", "The hybrid's gaps of these glasses can miss those of real films by about 2 eV either way. Silica's is 9.9 eV against a measured 8.9 (Afanas'ev and Stesmans, 2000), and MgO's barriers on GaN are 2.3 eV for holes and 0.1 for electrons, against a measured 1.2 and 2.8 (Supardan and colleagues, 2019)."], "quench_ps": 13.8, "partly_crystallised": false, "strongest_bragg_peak_of_the_cations": 0.249, "barriers_ev": {"electrons": 1.695, "holes": 0.034}, "r2scan_gap_at_one_k_point_ev": 1.495, "largest_force_left_ev_angstrom": 0.329, "structure_from_learned_potential": {"lattice_angstrom": [[9.567, 5.524, 0.0], [-9.567, 5.524, 0.0], [0.0, 0.0, 51.698]], "sites_fractional": [["Ga", 0.0012, 0.5163, 0.546], ["Ga", 0.1602, 0.8484, 0.5428], ["Ga", 0.0177, 0.9989, 0.5418], ["Ga", 0.1663, 0.3308, 0.5444], ["Ga", 0.3365, 0.6703, 0.5452], ["Ga", 0.3303, 0.1647, 0.5343], ["Ga", 0.4957, 0.5038, 0.5457], ["Ga", 0.672, 0.8422, 0.5433], ["Ga", 0.5001, 0.9978, 0.5416], ["Ga", 0.6609, 0.3289, 0.5435], ["Ga", 0.8257, 0.662, 0.5346], ["Ga", 0.8347, 0.169, 0.5445], ["N", 0.1705, 0.6801, 0.5326], ["N", 0.3339, 0.9998, 0.5287], ["N", 0.1668, 0.1692, 0.5279], ["N", 0.3307, 0.5002, 0.5315], ["N", 0.5031, 0.8337, 0.53], ["N", 0.4981, 0.3373, 0.5312], ["N", 0.6609, 0.6672, 0.5306], ["N", 0.8465, 0.0057, 0.532], ["N", 0.6675, 0.1674, 0.5302], ["N", 0.8269, 0.4949, 0.5304], ["N", 0.9906, 0.8255, 0.5273], ["N", 0.0012, 0.3429, 0.533], ["Ga", 0.1677, 0.6681, 0.4938], ["Ga", 0.3337, 0.9978, 0.491], ["Ga", 0.1647, 0.1677, 0.4907], ["Ga", 0.3326, 0.5, 0.4935], ["Ga", 0.4996, 0.8324, 0.4926], ["Ga", 0.5023, 0.3366, 0.4921], ["Ga", 0.6633, 0.6669, 0.4919], ["Ga", 0.835, 0.0012, 0.4933], ["Ga", 0.6672, 0.1665, 0.4927], ["Ga", 0.8336, 0.4971, 0.4919], ["Ga", 0.0007, 0.8339, 0.4903], ["Ga", 0.0002, 0.3348, 0.494], ["N", 0.0, 0.5, 0.4801], ["N", 0.1667, 0.8333, 0.4801], ["N", 0.0, 0.0, 0.4801], ["N", 0.1667, 0.3333, 0.4801], ["N", 0.3333, 0.6667, 0.4801], ["N", 0.3333, 0.1667, 0.4801], ["N", 0.5, 0.5, 0.4801], ["N", 0.6667, 0.8333, 0.4801], ["N", 0.5, 0.0, 0.4801], ["N", 0.6667, 0.3333, 0.4801], ["N", 0.8333, 0.6667, 0.4801], ["N", 0.8333, 0.1667, 0.4801], ["Ga", 0.0, 0.5, 0.4422], ["Ga", 0.1667, 0.8333, 0.4422], ["Ga", 0.0, 0.0, 0.4422], ["Ga", 0.1667, 0.3333, 0.4422], ["Ga", 0.3333, 0.6667, 0.4422], ["Ga", 0.3333, 0.1667, 0.4422], ["Ga", 0.5, 0.5, 0.4422], ["Ga", 0.6667, 0.8333, 0.4422], ["Ga", 0.5, 0.0, 0.4422], ["Ga", 0.6667, 0.3333, 0.4422], ["Ga", 0.8333, 0.6667, 0.4422], ["Ga", 0.8333, 0.1667, 0.4422], ["N", 0.1667, 0.6667, 0.4299], ["N", 0.3333, 1.0, 0.4299], ["N", 0.1667, 0.1667, 0.4299], ["N", 0.3333, 0.5, 0.4299], ["N", 0.5, 0.8333, 0.4299], ["N", 0.5, 0.3333, 0.4299], ["N", 0.6667, 0.6667, 0.4299], ["N", 0.8333, 1.0, 0.4299], ["N", 0.6667, 0.1667, 0.4299], ["N", 0.8333, 0.5, 0.4299], ["N", 0.0, 0.8333, 0.4299], ["N", 1.0, 0.3333, 0.4299], ["Ga", 0.1667, 0.6667, 0.392], ["Ga", 0.3333, 1.0, 0.392], ["Ga", 0.1667, 0.1667, 0.392], ["Ga", 0.3333, 0.5, 0.392], ["Ga", 0.5, 0.8333, 0.392], ["Ga", 0.5, 0.3333, 0.392], ["Ga", 0.6667, 0.6667, 0.392], ["Ga", 0.8333, 1.0, 0.392], ["Ga", 0.6667, 0.1667, 0.392], ["Ga", 0.8333, 0.5, 0.392], ["Ga", 0.0, 0.8333, 0.392], ["Ga", 1.0, 0.3333, 0.392], ["N", 0.0, 0.5, 0.3796], ["N", 0.1667, 0.8333, 0.3796], ["N", 0.0, 0.0, 0.3796], ["N", 0.1667, 0.3333, 0.3796], ["N", 0.3333, 0.6667, 0.3796], ["N", 0.3333, 0.1667, 0.3796], ["N", 0.5, 0.5, 0.3796], ["N", 0.6667, 0.8333, 0.3796], ["N", 0.5, 0.0, 0.3796], ["N", 0.6667, 0.3333, 0.3796], ["N", 0.8333, 0.6667, 0.3796], ["N", 0.8333, 0.1667, 0.3796], ["Ga", 0.0, 0.5, 0.3418], ["Ga", 0.1667, 0.8333, 0.3418], ["Ga", 0.0, 0.0, 0.3418], ["Ga", 0.1667, 0.3333, 0.3418], ["Ga", 0.3333, 0.6667, 0.3418], ["Ga", 0.3333, 0.1667, 0.3418], ["Ga", 0.5, 0.5, 0.3418], ["Ga", 0.6667, 0.8333, 0.3418], ["Ga", 0.5, 0.0, 0.3418], ["Ga", 0.6667, 0.3333, 0.3418], ["Ga", 0.8333, 0.6667, 0.3418], ["Ga", 0.8333, 0.1667, 0.3418], ["N", 0.1667, 0.6667, 0.3294], ["N", 0.3333, 1.0, 0.3294], ["N", 0.1667, 0.1667, 0.3294], ["N", 0.3333, 0.5, 0.3294], ["N", 0.5, 0.8333, 0.3294], ["N", 0.5, 0.3333, 0.3294], ["N", 0.6667, 0.6667, 0.3294], ["N", 0.8333, 1.0, 0.3294], ["N", 0.6667, 0.1667, 0.3294], ["N", 0.8333, 0.5, 0.3294], ["N", 0.0, 0.8333, 0.3294], ["N", 1.0, 0.3333, 0.3294], ["H", 0.3333, 1.0, 0.3097], ["H", 0.1667, 0.1667, 0.3097], ["H", 0.3333, 0.5, 0.3097], ["H", 0.5, 0.8333, 0.3097], ["H", 0.6667, 0.6667, 0.3097], ["H", 0.6667, 0.1667, 0.3097], ["H", 0.8333, 0.5, 0.3097], ["H", 0.0, 0.8333, 0.3097], ["H", 1.0, 0.3333, 0.3097], ["Ga", 0.0008, 0.5023, 0.9975], ["Ga", 0.1704, 0.8352, 0.9972], ["Ga", 0.9965, 0.9921, 0.9982], ["Ga", 0.1672, 0.3308, 0.0081], ["Ga", 0.3347, 0.6629, 0.9977], ["Ga", 0.3434, 0.1873, 0.0024], ["Ga", 0.4855, 0.4788, 0.0018], ["Ga", 0.6638, 0.835, 0.9974], ["Ga", 0.4999, 0.013, 0.9983], ["Ga", 0.6762, 0.3342, 0.0083], ["Ga", 0.8215, 0.657, 0.9977], ["Ga", 0.8418, 0.1639, 0.998], ["N", 0.1695, 0.6669, 0.0108], ["N", 0.3317, 0.0095, 0.0117], ["N", 0.1636, 0.1612, 0.0131], ["N", 0.3324, 0.4988, 0.0142], ["N", 0.4978, 0.8392, 0.01], ["N", 0.5124, 0.3347, 0.0164], ["N", 0.6533, 0.6601, 0.0105], ["N", 0.8326, 0.9955, 0.0119], ["N", 0.6765, 0.1665, 0.0124], ["N", 0.8393, 0.5033, 0.0133], ["N", 0.9952, 0.8247, 0.0105], ["N", 0.0006, 0.3341, 0.0122], ["Ga", 0.1675, 0.6671, 0.0489], ["Ga", 0.3326, 0.9998, 0.0496], ["Ga", 0.1652, 0.1631, 0.0513], ["Ga", 0.335, 0.5027, 0.0517], ["Ga", 0.5, 0.834, 0.0487], ["Ga", 0.5004, 0.3336, 0.0531], ["Ga", 0.6659, 0.6671, 0.0492], ["Ga", 0.8332, 0.9989, 0.0495], ["Ga", 0.6675, 0.1636, 0.0508], ["Ga", 0.8368, 0.5036, 0.051], ["Ga", 0.9999, 0.8319, 0.0488], ["Ga", 0.9974, 0.3337, 0.0506], ["N", 0.0, 0.5, 0.0626], ["N", 0.1667, 0.8333, 0.0626], ["N", 0.0, 0.0, 0.0626], ["N", 0.1667, 0.3333, 0.0626], ["N", 0.3333, 0.6667, 0.0626], ["N", 0.3333, 0.1667, 0.0626], ["N", 0.5, 0.5, 0.0626], ["N", 0.6667, 0.8333, 0.0626], ["N", 0.5, 0.0, 0.0626], ["N", 0.6667, 0.3333, 0.0626], ["N", 0.8333, 0.6667, 0.0626], ["N", 0.8333, 0.1667, 0.0626], ["Ga", 0.0, 0.5, 0.1005], ["Ga", 0.1667, 0.8333, 0.1005], ["Ga", 0.0, 0.0, 0.1005], ["Ga", 0.1667, 0.3333, 0.1005], ["Ga", 0.3333, 0.6667, 0.1005], ["Ga", 0.3333, 0.1667, 0.1005], ["Ga", 0.5, 0.5, 0.1005], ["Ga", 0.6667, 0.8333, 0.1005], ["Ga", 0.5, 0.0, 0.1005], ["Ga", 0.6667, 0.3333, 0.1005], ["Ga", 0.8333, 0.6667, 0.1005], ["Ga", 0.8333, 0.1667, 0.1005], ["N", 0.1667, 0.6667, 0.1129], ["N", 0.3333, 1.0, 0.1129], ["N", 0.1667, 0.1667, 0.1129], ["N", 0.3333, 0.5, 0.1129], ["N", 0.5, 0.8333, 0.1129], ["N", 0.5, 0.3333, 0.1129], ["N", 0.6667, 0.6667, 0.1129], ["N", 0.8333, 1.0, 0.1129], ["N", 0.6667, 0.1667, 0.1129], ["N", 0.8333, 0.5, 0.1129], ["N", 0.0, 0.8333, 0.1129], ["N", 1.0, 0.3333, 0.1129], ["Ga", 0.1667, 0.6667, 0.1507], ["Ga", 0.3333, 1.0, 0.1507], ["Ga", 0.1667, 0.1667, 0.1507], ["Ga", 0.3333, 0.5, 0.1507], ["Ga", 0.5, 0.8333, 0.1507], ["Ga", 0.5, 0.3333, 0.1507], ["Ga", 0.6667, 0.6667, 0.1507], ["Ga", 0.8333, 1.0, 0.1507], ["Ga", 0.6667, 0.1667, 0.1507], ["Ga", 0.8333, 0.5, 0.1507], ["Ga", 0.0, 0.8333, 0.1507], ["Ga", 1.0, 0.3333, 0.1507], ["N", 0.0, 0.5, 0.1631], ["N", 0.1667, 0.8333, 0.1631], ["N", 0.0, 0.0, 0.1631], ["N", 0.1667, 0.3333, 0.1631], ["N", 0.3333, 0.6667, 0.1631], ["N", 0.3333, 0.1667, 0.1631], ["N", 0.5, 0.5, 0.1631], ["N", 0.6667, 0.8333, 0.1631], ["N", 0.5, 0.0, 0.1631], ["N", 0.6667, 0.3333, 0.1631], ["N", 0.8333, 0.6667, 0.1631], ["N", 0.8333, 0.1667, 0.1631], ["Ga", 0.0, 0.5, 0.2009], ["Ga", 0.1667, 0.8333, 0.2009], ["Ga", 0.0, 0.0, 0.2009], ["Ga", 0.1667, 0.3333, 0.2009], ["Ga", 0.3333, 0.6667, 0.2009], ["Ga", 0.3333, 0.1667, 0.2009], ["Ga", 0.5, 0.5, 0.2009], ["Ga", 0.6667, 0.8333, 0.2009], ["Ga", 0.5, 0.0, 0.2009], ["Ga", 0.6667, 0.3333, 0.2009], ["Ga", 0.8333, 0.6667, 0.2009], ["Ga", 0.8333, 0.1667, 0.2009], ["N", 0.1667, 0.6667, 0.2133], ["N", 0.3333, 1.0, 0.2133], ["N", 0.1667, 0.1667, 0.2133], ["N", 0.3333, 0.5, 0.2133], ["N", 0.5, 0.8333, 0.2133], ["N", 0.5, 0.3333, 0.2133], ["N", 0.6667, 0.6667, 0.2133], ["N", 0.8333, 1.0, 0.2133], ["N", 0.6667, 0.1667, 0.2133], ["N", 0.8333, 0.5, 0.2133], ["N", 0.0, 0.8333, 0.2133], ["N", 1.0, 0.3333, 0.2133], ["H", 0.3333, 1.0, 0.2331], ["H", 0.1667, 0.1667, 0.2331], ["H", 0.3333, 0.5, 0.2331], ["H", 0.5, 0.8333, 0.2331], ["H", 0.6667, 0.6667, 0.2331], ["H", 0.6667, 0.1667, 0.2331], ["H", 0.8333, 0.5, 0.2331], ["H", 0.0, 0.8333, 0.2331], ["H", 1.0, 0.3333, 0.2331], ["O", 0.0417, 0.9207, 0.6415], ["Ba", 0.5098, 0.4898, 0.72], ["Ba", 0.7648, 0.1059, 0.8653], ["O", 0.6788, 0.852, 0.9613], ["O", 0.4477, 0.6252, 0.8333], ["O", 0.3822, 0.3102, 0.644], ["O", 0.6468, 0.9019, 0.7719], ["O", 0.5662, 0.6233, 0.7681], ["Ba", 0.2155, 0.3587, 0.8696], ["Zr", 0.0233, 0.9904, 0.8889], ["O", 0.4435, 0.2013, 0.7076], ["Zr", 0.8457, 0.9968, 0.9385], ["O", 0.0219, 0.641, 0.8517], ["Zr", 0.9093, 0.5499, 0.7013], ["Ba", 0.2594, 0.0899, 0.9437], ["Ba", 0.2734, 0.7441, 0.8335], ["O", 0.2426, 0.1231, 0.8703], ["Ba", 0.141, 0.8266, 0.7425], ["O", 0.4573, 0.1211, 0.9074], ["O", 0.02, 0.7614, 0.6998], ["O", 0.3148, 0.5549, 0.7416], ["Ba", 0.8755, 0.2369, 0.6717], ["O", 0.3304, 0.5326, 0.6897], ["O", 0.7795, 0.5934, 0.7317], ["Ba", 0.2791, 0.4625, 0.6459], ["O", 0.7229, 0.0371, 0.9152], ["O", 0.353, 0.6243, 0.9639], ["O", 0.4782, 0.0922, 0.6237], ["Zr", 0.7825, 0.6954, 0.7653], ["O", 0.5106, 0.0749, 0.9653], ["Ba", 0.8679, 0.0704, 0.7426], ["O", 0.5334, 0.3137, 0.8334], ["Ba", 0.0164, 0.3613, 0.6023], ["O", 0.3852, 0.8331, 0.8853], ["O", 0.9891, 0.5589, 0.5798], ["O", 0.7739, 0.294, 0.6259], ["Zr", 0.9787, 0.4947, 0.878], ["Ba", 0.9883, 0.0384, 0.8058], ["O", 0.8547, 0.8564, 0.9121], ["O", 0.4284, 0.9046, 0.7334], ["O", 0.9375, 0.8884, 0.7585], ["O", 0.2229, 0.2618, 0.8251], ["Ba", 0.4332, 0.8573, 0.9379], ["Ba", 0.5628, 0.748, 0.8758], ["O", 0.797, 0.4337, 0.8962], ["Ba", 0.3011, 0.8354, 0.6075], ["O", 0.7639, 0.3322, 0.7107], ["Ba", 0.4613, 0.814, 0.6819], ["Ba", 0.5084, 0.0314, 0.7926], ["Zr", 0.1604, 0.4707, 0.7126], ["O", 0.619, 0.9263, 0.8287], ["O", 0.8087, 0.1617, 0.5798], ["Zr", 0.6383, 0.1624, 0.5991], ["Ba", 0.579, 0.2787, 0.6622], ["O", 0.0614, 0.2649, 0.7091], ["Ba", 0.8369, 0.7769, 0.6709], ["Ba", 0.7829, 0.5715, 0.8286], ["O", 0.1976, 0.8489, 0.9624], ["Ba", 0.7967, 0.5433, 0.612], ["O", 0.4456, 0.7313, 0.6307], ["Ba", 0.5463, 0.3541, 0.8829], ["Ba", 0.7202, 0.2526, 0.9385], ["O", 0.5939, 0.7652, 0.7172], ["Ba", 0.5622, 0.5906, 0.9433], ["Zr", 0.5745, 0.1426, 0.7205], ["O", 0.7925, 0.5355, 0.6685], ["O", 0.1278, 0.964, 0.568], ["Zr", 0.3267, 0.9779, 0.8831], ["O", 0.9226, 0.996, 0.8584], ["O", 0.6845, 0.8487, 0.5785], ["O", 0.7699, 0.6003, 0.9646], ["O", 0.0527, 0.5591, 0.7317], ["O", 0.386, 0.737, 0.7882], ["O", 0.1576, 0.2755, 0.5778], ["Ba", 0.942, 0.9908, 0.6071], ["O", 0.7626, 0.7618, 0.8068], ["O", 0.9755, 0.3402, 0.859], ["Zr", 0.5492, 0.6976, 0.6014], ["O", 0.5135, 0.5157, 0.5815], ["O", 0.6265, 0.0656, 0.6897], ["O", 0.0471, 0.4945, 0.682], ["O", 0.1406, 0.8991, 0.9024], ["Zr", 0.3327, 0.1631, 0.8302], ["Ba", 0.1787, 0.118, 0.6706], ["O", 0.1205, 0.5322, 0.9042], ["O", 0.0475, 0.1414, 0.9131], ["O", 0.3824, 0.3327, 0.9748], ["O", 0.8638, 0.5966, 0.7848], ["O", 0.3602, 0.6732, 0.58], ["O", 0.274, 0.0525, 0.7983], ["O", 0.6421, 0.1797, 0.7567], ["O", 0.4827, 0.9999, 0.5763], ["O", 0.002, 0.2442, 0.777], ["O", 0.0066, 0.0025, 0.9631], ["Ba", 0.8704, 0.3928, 0.7637], ["O", 0.6331, 0.3168, 0.5792], ["Zr", 0.58, 0.7656, 0.8058], ["Ba", 0.2626, 0.4361, 0.7879], ["Ba", 0.9807, 0.6855, 0.935], ["O", 0.461, 0.5146, 0.8978], ["O", 0.9772, 0.4792, 0.963], ["O", 0.0447, 0.2113, 0.6398], ["Zr", 0.484, 0.7635, 0.7486], ["Ba", 0.1317, 0.402, 0.9423], ["Ba", 0.3571, 0.242, 0.5987], ["O", 0.3718, 0.0029, 0.8452], ["O", 0.8683, 0.1662, 0.9628], ["O", 0.7074, 0.7144, 0.6232]]}, "structure_after_r2scan": {"lattice_angstrom": [[9.567, 5.524, 0.0], [-9.567, 5.524, 0.0], [0.0, 0.0, 51.698]], "sites_fractional": [["Ga", 0.0008, 0.5179, 0.5457], ["Ga", 0.163, 0.8485, 0.5426], ["Ga", 0.0178, 0.0022, 0.542], ["Ga", 0.1662, 0.3309, 0.5445], ["Ga", 0.3372, 0.67, 0.5451], ["Ga", 0.3234, 0.1573, 0.5376], ["Ga", 0.4947, 0.5013, 0.5459], ["Ga", 0.6719, 0.8408, 0.5437], ["Ga", 0.5017, 0.9979, 0.5418], ["Ga", 0.6596, 0.3288, 0.5438], ["Ga", 0.8268, 0.662, 0.536], ["Ga", 0.8339, 0.1694, 0.5448], ["N", 0.1712, 0.6797, 0.5321], ["N", 0.3361, 0.9993, 0.5285], ["N", 0.1665, 0.1701, 0.5277], ["N", 0.331, 0.5, 0.5313], ["N", 0.5043, 0.8336, 0.53], ["N", 0.4935, 0.3324, 0.5317], ["N", 0.6614, 0.6661, 0.5309], ["N", 0.8452, 0.0057, 0.532], ["N", 0.668, 0.1683, 0.5302], ["N", 0.826, 0.4947, 0.5302], ["N", 0.9914, 0.8268, 0.5282], ["N", 0.001, 0.3434, 0.533], ["Ga", 0.1681, 0.6684, 0.4938], ["Ga", 0.3343, 0.999, 0.4914], ["Ga", 0.1659, 0.168, 0.491], ["Ga", 0.3326, 0.4998, 0.4937], ["Ga", 0.4999, 0.8326, 0.4928], ["Ga", 0.5002, 0.3348, 0.493], ["Ga", 0.6636, 0.6667, 0.4924], ["Ga", 0.8351, 0.0014, 0.4935], ["Ga", 0.6672, 0.1668, 0.4929], ["Ga", 0.8331, 0.4972, 0.4922], ["Ga", 0.0004, 0.8338, 0.4909], ["Ga", 0.0003, 0.335, 0.4943], ["N", 0.0, 0.5, 0.4801], ["N", 0.1667, 0.8333, 0.4801], ["N", 0.0, 0.0, 0.4801], ["N", 0.1667, 0.3333, 0.4801], ["N", 0.3333, 0.6667, 0.4801], ["N", 0.3333, 0.1667, 0.4801], ["N", 0.5, 0.5, 0.4801], ["N", 0.6667, 0.8333, 0.4801], ["N", 0.5, 0.0, 0.4801], ["N", 0.6667, 0.3333, 0.4801], ["N", 0.8333, 0.6667, 0.4801], ["N", 0.8333, 0.1667, 0.4801], ["Ga", 0.0, 0.5, 0.4422], ["Ga", 0.1667, 0.8333, 0.4422], ["Ga", 0.0, 0.0, 0.4422], ["Ga", 0.1667, 0.3333, 0.4422], ["Ga", 0.3333, 0.6667, 0.4422], ["Ga", 0.3333, 0.1667, 0.4422], ["Ga", 0.5, 0.5, 0.4422], ["Ga", 0.6667, 0.8333, 0.4422], ["Ga", 0.5, 0.0, 0.4422], ["Ga", 0.6667, 0.3333, 0.4422], ["Ga", 0.8333, 0.6667, 0.4422], ["Ga", 0.8333, 0.1667, 0.4422], ["N", 0.1667, 0.6667, 0.4299], ["N", 0.3333, 1.0, 0.4299], ["N", 0.1667, 0.1667, 0.4299], ["N", 0.3333, 0.5, 0.4299], ["N", 0.5, 0.8333, 0.4299], ["N", 0.5, 0.3333, 0.4299], ["N", 0.6667, 0.6667, 0.4299], ["N", 0.8333, 1.0, 0.4299], ["N", 0.6667, 0.1667, 0.4299], ["N", 0.8333, 0.5, 0.4299], ["N", 0.0, 0.8333, 0.4299], ["N", 1.0, 0.3333, 0.4299], ["Ga", 0.1667, 0.6667, 0.392], ["Ga", 0.3333, 1.0, 0.392], ["Ga", 0.1667, 0.1667, 0.392], ["Ga", 0.3333, 0.5, 0.392], ["Ga", 0.5, 0.8333, 0.392], ["Ga", 0.5, 0.3333, 0.392], ["Ga", 0.6667, 0.6667, 0.392], ["Ga", 0.8333, 1.0, 0.392], ["Ga", 0.6667, 0.1667, 0.392], ["Ga", 0.8333, 0.5, 0.392], ["Ga", 0.0, 0.8333, 0.392], ["Ga", 1.0, 0.3333, 0.392], ["N", 0.0, 0.5, 0.3796], ["N", 0.1667, 0.8333, 0.3796], ["N", 0.0, 0.0, 0.3796], ["N", 0.1667, 0.3333, 0.3796], ["N", 0.3333, 0.6667, 0.3796], ["N", 0.3333, 0.1667, 0.3796], ["N", 0.5, 0.5, 0.3796], ["N", 0.6667, 0.8333, 0.3796], ["N", 0.5, 0.0, 0.3796], ["N", 0.6667, 0.3333, 0.3796], ["N", 0.8333, 0.6667, 0.3796], ["N", 0.8333, 0.1667, 0.3796], ["Ga", 0.0, 0.5, 0.3418], ["Ga", 0.1667, 0.8333, 0.3418], ["Ga", 0.0, 0.0, 0.3418], ["Ga", 0.1667, 0.3333, 0.3418], ["Ga", 0.3333, 0.6667, 0.3418], ["Ga", 0.3333, 0.1667, 0.3418], ["Ga", 0.5, 0.5, 0.3418], ["Ga", 0.6667, 0.8333, 0.3418], ["Ga", 0.5, 0.0, 0.3418], ["Ga", 0.6667, 0.3333, 0.3418], ["Ga", 0.8333, 0.6667, 0.3418], ["Ga", 0.8333, 0.1667, 0.3418], ["N", 0.1667, 0.6667, 0.3294], ["N", 0.3333, 1.0, 0.3294], ["N", 0.1667, 0.1667, 0.3294], ["N", 0.3333, 0.5, 0.3294], ["N", 0.5, 0.8333, 0.3294], ["N", 0.5, 0.3333, 0.3294], ["N", 0.6667, 0.6667, 0.3294], ["N", 0.8333, 1.0, 0.3294], ["N", 0.6667, 0.1667, 0.3294], ["N", 0.8333, 0.5, 0.3294], ["N", 0.0, 0.8333, 0.3294], ["N", 1.0, 0.3333, 0.3294], ["H", 0.3333, 1.0, 0.3097], ["H", 0.1667, 0.1667, 0.3097], ["H", 0.3333, 0.5, 0.3097], ["H", 0.5, 0.8333, 0.3097], ["H", 0.6667, 0.6667, 0.3097], ["H", 0.6667, 0.1667, 0.3097], ["H", 0.8333, 0.5, 0.3097], ["H", 0.0, 0.8333, 0.3097], ["H", 1.0, 0.3333, 0.3097], ["Ga", 0.005, 0.5008, 0.9981], ["Ga", 0.1723, 0.8351, 0.9975], ["Ga", 0.9968, 0.991, 0.9987], ["Ga", 0.1715, 0.3308, 0.0065], ["Ga", 0.3378, 0.6648, 0.9973], ["Ga", 0.3434, 0.1868, 0.002], ["Ga", 0.4858, 0.4804, 0.0006], ["Ga", 0.6662, 0.8363, 0.9977], ["Ga", 0.5034, 0.0184, 0.9987], ["Ga", 0.6758, 0.3342, 0.0068], ["Ga", 0.8213, 0.6537, 0.9974], ["Ga", 0.8451, 0.1653, 0.9984], ["N", 0.1727, 0.6678, 0.0111], ["N", 0.333, 0.01, 0.012], ["N", 0.164, 0.1601, 0.0132], ["N", 0.3342, 0.5004, 0.014], ["N", 0.5002, 0.8421, 0.01], ["N", 0.5128, 0.336, 0.0157], ["N", 0.6553, 0.6606, 0.0103], ["N", 0.8343, 0.9961, 0.0123], ["N", 0.6801, 0.169, 0.0129], ["N", 0.8409, 0.5017, 0.0131], ["N", 0.9954, 0.8228, 0.0105], ["N", 0.0048, 0.3337, 0.0125], ["Ga", 0.168, 0.6672, 0.0489], ["Ga", 0.3326, 0.0002, 0.0496], ["Ga", 0.1652, 0.1636, 0.0511], ["Ga", 0.3347, 0.5024, 0.0512], ["Ga", 0.5, 0.8344, 0.0485], ["Ga", 0.5008, 0.3339, 0.0524], ["Ga", 0.6656, 0.6667, 0.0489], ["Ga", 0.8333, 0.9991, 0.0496], ["Ga", 0.6682, 0.1648, 0.0507], ["Ga", 0.8365, 0.5029, 0.0506], ["Ga", 0.9995, 0.8313, 0.0487], ["Ga", 0.9986, 0.3336, 0.0504], ["N", 0.0, 0.5, 0.0626], ["N", 0.1667, 0.8333, 0.0626], ["N", 0.0, 0.0, 0.0626], ["N", 0.1667, 0.3333, 0.0626], ["N", 0.3333, 0.6667, 0.0626], ["N", 0.3333, 0.1667, 0.0626], ["N", 0.5, 0.5, 0.0626], ["N", 0.6667, 0.8333, 0.0626], ["N", 0.5, 0.0, 0.0626], ["N", 0.6667, 0.3333, 0.0626], ["N", 0.8333, 0.6667, 0.0626], ["N", 0.8333, 0.1667, 0.0626], ["Ga", 0.0, 0.5, 0.1005], ["Ga", 0.1667, 0.8333, 0.1005], ["Ga", 0.0, 0.0, 0.1005], ["Ga", 0.1667, 0.3333, 0.1005], ["Ga", 0.3333, 0.6667, 0.1005], ["Ga", 0.3333, 0.1667, 0.1005], ["Ga", 0.5, 0.5, 0.1005], ["Ga", 0.6667, 0.8333, 0.1005], ["Ga", 0.5, 0.0, 0.1005], ["Ga", 0.6667, 0.3333, 0.1005], ["Ga", 0.8333, 0.6667, 0.1005], ["Ga", 0.8333, 0.1667, 0.1005], ["N", 0.1667, 0.6667, 0.1129], ["N", 0.3333, 1.0, 0.1129], ["N", 0.1667, 0.1667, 0.1129], ["N", 0.3333, 0.5, 0.1129], ["N", 0.5, 0.8333, 0.1129], ["N", 0.5, 0.3333, 0.1129], ["N", 0.6667, 0.6667, 0.1129], ["N", 0.8333, 1.0, 0.1129], ["N", 0.6667, 0.1667, 0.1129], ["N", 0.8333, 0.5, 0.1129], ["N", 0.0, 0.8333, 0.1129], ["N", 1.0, 0.3333, 0.1129], ["Ga", 0.1667, 0.6667, 0.1507], ["Ga", 0.3333, 1.0, 0.1507], ["Ga", 0.1667, 0.1667, 0.1507], ["Ga", 0.3333, 0.5, 0.1507], ["Ga", 0.5, 0.8333, 0.1507], ["Ga", 0.5, 0.3333, 0.1507], ["Ga", 0.6667, 0.6667, 0.1507], ["Ga", 0.8333, 1.0, 0.1507], ["Ga", 0.6667, 0.1667, 0.1507], ["Ga", 0.8333, 0.5, 0.1507], ["Ga", 0.0, 0.8333, 0.1507], ["Ga", 1.0, 0.3333, 0.1507], ["N", 0.0, 0.5, 0.1631], ["N", 0.1667, 0.8333, 0.1631], ["N", 0.0, 0.0, 0.1631], ["N", 0.1667, 0.3333, 0.1631], ["N", 0.3333, 0.6667, 0.1631], ["N", 0.3333, 0.1667, 0.1631], ["N", 0.5, 0.5, 0.1631], ["N", 0.6667, 0.8333, 0.1631], ["N", 0.5, 0.0, 0.1631], ["N", 0.6667, 0.3333, 0.1631], ["N", 0.8333, 0.6667, 0.1631], ["N", 0.8333, 0.1667, 0.1631], ["Ga", 0.0, 0.5, 0.2009], ["Ga", 0.1667, 0.8333, 0.2009], ["Ga", 0.0, 0.0, 0.2009], ["Ga", 0.1667, 0.3333, 0.2009], ["Ga", 0.3333, 0.6667, 0.2009], ["Ga", 0.3333, 0.1667, 0.2009], ["Ga", 0.5, 0.5, 0.2009], ["Ga", 0.6667, 0.8333, 0.2009], ["Ga", 0.5, 0.0, 0.2009], ["Ga", 0.6667, 0.3333, 0.2009], ["Ga", 0.8333, 0.6667, 0.2009], ["Ga", 0.8333, 0.1667, 0.2009], ["N", 0.1667, 0.6667, 0.2133], ["N", 0.3333, 1.0, 0.2133], ["N", 0.1667, 0.1667, 0.2133], ["N", 0.3333, 0.5, 0.2133], ["N", 0.5, 0.8333, 0.2133], ["N", 0.5, 0.3333, 0.2133], ["N", 0.6667, 0.6667, 0.2133], ["N", 0.8333, 1.0, 0.2133], ["N", 0.6667, 0.1667, 0.2133], ["N", 0.8333, 0.5, 0.2133], ["N", 0.0, 0.8333, 0.2133], ["N", 1.0, 0.3333, 0.2133], ["H", 0.3333, 1.0, 0.2331], ["H", 0.1667, 0.1667, 0.2331], ["H", 0.3333, 0.5, 0.2331], ["H", 0.5, 0.8333, 0.2331], ["H", 0.6667, 0.6667, 0.2331], ["H", 0.6667, 0.1667, 0.2331], ["H", 0.8333, 0.5, 0.2331], ["H", 0.0, 0.8333, 0.2331], ["H", 1.0, 0.3333, 0.2331], ["O", 0.0204, 0.9322, 0.6458], ["Ba", 0.5, 0.477, 0.7197], ["Ba", 0.7301, 0.0769, 0.8676], ["O", 0.6834, 0.8558, 0.962], ["O", 0.3978, 0.5741, 0.8297], ["O", 0.3741, 0.3055, 0.6456], ["O", 0.6342, 0.875, 0.7729], ["O", 0.5474, 0.5983, 0.768], ["Ba", 0.168, 0.3046, 0.8613], ["Zr", 0.0074, 0.9746, 0.8896], ["O", 0.4269, 0.1827, 0.7083], ["Zr", 0.8502, 0.0019, 0.9393], ["O", 0.9928, 0.62, 0.8508], ["Zr", 0.8988, 0.5449, 0.7018], ["Ba", 0.2541, 0.0865, 0.9434], ["Ba", 0.2202, 0.7353, 0.8232], ["O", 0.2229, 0.0906, 0.868], ["Ba", 0.1358, 0.8201, 0.744], ["O", 0.4324, 0.0933, 0.9074], ["O", 0.0021, 0.7535, 0.7015], ["O", 0.3025, 0.5391, 0.7406], ["Ba", 0.8661, 0.2325, 0.6709], ["O", 0.3184, 0.5191, 0.689], ["O", 0.7664, 0.5745, 0.733], ["Ba", 0.2761, 0.4625, 0.6451], ["O", 0.7247, 0.0474, 0.9176], ["O", 0.3629, 0.6305, 0.9636], ["O", 0.4757, 0.0978, 0.6229], ["Zr", 0.7674, 0.6744, 0.7666], ["O", 0.5201, 0.0977, 0.9668], ["Ba", 0.8445, 0.0477, 0.7416], ["O", 0.4995, 0.2635, 0.83], ["Ba", 0.0167, 0.3682, 0.6017], ["O", 0.3616, 0.8062, 0.8922], ["O", 0.9901, 0.5702, 0.5788], ["O", 0.7733, 0.2969, 0.626], ["Zr", 0.9437, 0.468, 0.876], ["Ba", 0.927, 0.0059, 0.8066], ["O", 0.8369, 0.8493, 0.9126], ["O", 0.4191, 0.8856, 0.7317], ["O", 0.918, 0.8686, 0.7607], ["O", 0.191, 0.2007, 0.819], ["Ba", 0.4538, 0.8778, 0.9394], ["Ba", 0.4905, 0.697, 0.8723], ["O", 0.7538, 0.3959, 0.8905], ["Ba", 0.3067, 0.8363, 0.6077], ["O", 0.7459, 0.3221, 0.7098], ["Ba", 0.4527, 0.8031, 0.6825], ["Ba", 0.5242, 0.0189, 0.7938], ["Zr", 0.1485, 0.4612, 0.7116], ["O", 0.6005, 0.8814, 0.8296], ["O", 0.8088, 0.1646, 0.5799], ["Zr", 0.6388, 0.1675, 0.5992], ["Ba", 0.5707, 0.2729, 0.663], ["O", 0.0483, 0.2544, 0.7088], ["Ba", 0.8181, 0.7731, 0.6738], ["Ba", 0.7453, 0.5261, 0.828], ["O", 0.202, 0.8498, 0.9629], ["Ba", 0.8006, 0.5484, 0.6151], ["O", 0.4446, 0.7339, 0.6301], ["Ba", 0.4996, 0.3162, 0.881], ["Ba", 0.7371, 0.2684, 0.9386], ["O", 0.5876, 0.7534, 0.7171], ["Ba", 0.5804, 0.6086, 0.9399], ["Zr", 0.5656, 0.1285, 0.7195], ["O", 0.782, 0.5323, 0.6691], ["O", 0.148, 0.9821, 0.5667], ["Zr", 0.3019, 0.9438, 0.8841], ["O", 0.9261, 0.0165, 0.8597], ["O", 0.6875, 0.8463, 0.5787], ["O", 0.7643, 0.5849, 0.9647], ["O", 0.0445, 0.551, 0.7314], ["O", 0.369, 0.7183, 0.7859], ["O", 0.1539, 0.2735, 0.5776], ["Ba", 0.9402, 0.0008, 0.6091], ["O", 0.7299, 0.7204, 0.8079], ["O", 0.9413, 0.3129, 0.8571], ["Zr", 0.548, 0.6958, 0.6015], ["O", 0.5081, 0.5134, 0.5815], ["O", 0.6182, 0.0552, 0.6886], ["O", 0.0369, 0.4899, 0.6818], ["O", 0.1176, 0.8785, 0.9029], ["Zr", 0.3041, 0.1088, 0.8278], ["Ba", 0.1705, 0.1272, 0.6747], ["O", 0.0604, 0.5043, 0.9064], ["O", 0.0455, 0.1275, 0.9142], ["O", 0.3688, 0.3297, 0.9751], ["O", 0.8535, 0.5784, 0.7859], ["O", 0.358, 0.6721, 0.5797], ["O", 0.2635, 0.9785, 0.7983], ["O", 0.6436, 0.1498, 0.7548], ["O", 0.488, 0.0009, 0.5763], ["O", 0.9732, 0.2227, 0.7771], ["O", 0.0044, 0.9965, 0.9637], ["Ba", 0.859, 0.3801, 0.7621], ["O", 0.6351, 0.3217, 0.5793], ["Zr", 0.5465, 0.7223, 0.8049], ["Ba", 0.2364, 0.4003, 0.7851], ["Ba", 0.9909, 0.675, 0.9359], ["O", 0.4234, 0.4806, 0.8992], ["O", 0.9899, 0.4784, 0.9637], ["O", 0.0426, 0.2256, 0.6385], ["Zr", 0.4696, 0.7454, 0.7481], ["Ba", 0.1528, 0.411, 0.9394], ["Ba", 0.3542, 0.2429, 0.6003], ["O", 0.3574, 0.9648, 0.8469], ["O", 0.875, 0.1694, 0.9635], ["O", 0.6984, 0.7073, 0.6241]]}, "definitions": "The barrier for holes is the channel's valence edge less the insulator's, and that for electrons is the insulator's conduction edge less the channel's. By our own rule, the glass's valence edge passes over one filled level for every 20 anions, which in oxides usually puts it 0.2 to 0.7 eV under the highest, and with nitrogen can put it further. Its conduction edge passes over up to as many empty levels that are spread over fewer than ten atoms.", "run_times": ["r²SCAN and HSE06 on the channel's crystal (4 atoms): 11 s on 16 vCPUs (Intel Xeon).", "melt, quench and vibrations of the glass with PET-MAD, 6 runs (92 atoms): 1,248 to 2,220 s each on 4 vCPUs (AMD EPYC, Intel Xeon).", "r²SCAN relaxation of the glass in the DFT code, 6 runs (92 atoms): 288 to 543 s each on 16 vCPUs (AMD EPYC, Intel Xeon).", "levels of the glass in the DFT code, once with HSE06 and twice with dielectric-dependent PBE0, 6 runs (92 atoms): 293 to 688 s each on 16 vCPUs (AMD EPYC, Intel Xeon).", "melt and quench of the insulator on the channel with PET-MAD, 10 runs (276 atoms): 887 to 1,829 s each on 16 vCPUs (AMD EPYC, Intel Xeon).", "r²SCAN relaxation of the stack in the DFT code, 10 runs (366 atoms): 358 to 1,946 s each on 16 vCPUs (AMD EPYC, Intel Xeon)."]}